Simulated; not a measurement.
{"formula": "Ca2Ni16Zn", "space_group": "R3m", "property": "magnetic moments under pressure", "method": {"name": "r²SCAN, from cells of slightly less and more volume with the shape and atoms relaxed, at 0 K", "program": "dft", "known_error": "In our tests of r²SCAN on three strongly magnetic metals, the net moment's fall with pressure was within 12% of the measured one in two of them, but three times too small in YFe₂, and in 29 crystals whose d ln m/d ln V was 1 or more, another meta-GGA found no magnetic order in half, and typically differed by a factor of two in the rest."}, "notes": ["The remaining notes are on the crystal's structure and ground state.", "r²SCAN can give a metal moments that are too large, or that the real one lacks, and can choose the wrong order."], "values": {"log_moment_slope_with_log_volume": 0.97, "hydrostatic_bulk_modulus_GPa": 151}, "structure": {"cell": {"a": 8.276, "c": 11.969}, "sites": [["Ca", "3a", 0, 0, 0], ["Ca", "3a", 0, 0, 0.31], ["Ni", "3a", 0, 0, 0.5545], ["Ni", "9b", 0.165, 0.835, 0.4859], ["Ni", "9b", 0.165, 0.835, 0.8321], ["Ni", "9b", 0.1685, 0.8315, 0.1407], ["Ni", "18c", -0.0002, 0.2916, 0.6524], ["Zn", "3a", 0, 0, 0.7518]], "relaxed_in": "r²SCAN", "starting_structure": "a calculated one from the Alexandria database"}, "ground_state": {"method": "r²SCAN", "program": "dft", "energy_above_hull_meV_per_atom": 11, "magnetic_order": "ferromagnetic"}, "notes_on_the_results": {"notes": ["With 2% less and more volume (steps of 0.02 in ln V), and the shape and atoms relaxed, in the same magnetic order, the pressure changes by +3.17 and −2.86 GPa, which is a bulk modulus of 151 GPa. Each 1% of volume changes a by 0.35% and c by 0.30%.", "The integral of the spin density's size, which is 0.63 μB per atom, changes by −1.98% when squeezed and by +1.92% when stretched, so d ln m/d ln V is 0.97. The net moment changes by −0.139 and +0.134 μB per formula unit."]}, "run_times": {"this_property": ["r²SCAN relaxation in a fixed cell, 5 runs (19 atoms, 500 k-points, spin-polarised): from 98 s (2 steps) to 3.7 min (4 steps) on 16 vCPUs, summing to 13 min."]}}